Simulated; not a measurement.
{"formula": "SrNiS2", "space_group": "P4/nmm", "property": "band gap", "method": {"name": "HSE06, without phonons or spin–orbit coupling", "program": "dft", "known_error": "In our tests on 44 magnetic insulators of 3d metals, HSE06 missed the measured gap, mostly an edge of absorption, by 0.7 eV on average, and was usually too wide."}, "notes": ["Whether the gap is direct is judged in the zone of the magnetic cell, which is twice as large as the crystal's primitive cell and folds its bands.", "HSE06 can open a false gap in a magnetic chalcogenide, pnictide or intermetallic compound of V, Cr, Fe, Co or Ni that is really a metal, or make a real gap far too wide: in one of our tests three times the measured one.", "The remaining notes are on the crystal's structure and ground state.", "Without a U, r²SCAN can turn an insulating sulfide or selenide with moments into a metal, as r²SCAN did GaV₄S₈ in our tests, though most such metals had no gap in HSE06 either.", "r²SCAN can give a metal moments that are too large, or that the real one lacks, and can choose the wrong order."], "values": {"band_gap_eV": 0.27, "gap_type": "direct", "least_direct_gap_eV": 0.27, "sizes_of_the_largest_moments_within_atomic_spheres_μB": {"Ni": 1.4}}, "structure": {"origin_choice": 2, "cell": {"a": 4.312, "c": 8.729}, "sites": [["Sr", "2c", 0.25, 0.25, 0.3104], ["Ni", "2c", 0.25, 0.25, 0.9139], ["S", "2a", 0.75, 0.25, 0], ["S", "2c", 0.25, 0.25, 0.6512]], "relaxed_in": "r²SCAN", "starting_structure": "a calculated one from the Open Quantum Materials Database"}, "ground_state": {"method": "r²SCAN", "program": "dft", "energy_above_hull_meV_per_atom": 92, "band_gap_eV": 0.0, "magnetic_order": "antiferromagnetic"}, "run_times": {"this_property": ["HSE06 single point with band energies, 4 runs (16 atoms, 75 k-points, spin-polarised): from 34 s (bands at 1 k-point) to 1.9 min (bands at 8 k-points) on 16 vCPUs (AMD EPYC), summing to 4.3 min.", "HSE06 single point with band energies (16 atoms, 75 k-points, bands at 8 k-points, spin-polarised): 86 s on 32 vCPUs (Intel Xeon).", "PBEsol+U single point, 2 runs (16 atoms, 8 k-points, spin-polarised): 12 s each on 4 vCPUs (Intel Xeon).", "PBEsol+U search for the lowest filling of the orbitals (16 atoms, 8 k-points, spin-polarised, light settings): 5.3 min on 4 vCPUs (Intel Xeon).", "Together these used 2.3 vCPU-hours."]}}